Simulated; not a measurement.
{"formula": "La2CuPdO6", "space_group": "R-3", "property": "lattice thermal conductivity", "of": {"temperature_K": 300}, "method": {"name": "harmonic phonons by finite displacements in r²SCAN", "program": "Our DFT code for the forces and phonopy 4.13 for the interpolation, with our own scripts for the force constants and sums", "known_error": "In our tests of r²SCAN, 11 of 136 crystals with a measured structure had an imaginary mode, and in 7 crystals whose lowest mode was at 20i to 73i cm⁻¹, VASP's lay within 9 cm⁻¹ of it."}, "notes": ["The electrons are smeared by 0.15 eV, which weakens any anomaly that comes from the Fermi surface.", "The k-points can move a metal's low modes far: in our tests a denser mesh raised one by half in one metal, and made a large imaginary one real in another.", "The spectrum is that of this magnetic state, and weak moments that the real metal lacks could hide an instability.", "Wavevectors q are in the reciprocal axes of the conventional cell.", "The remaining notes are on the crystal's structure and ground state.", "r²SCAN binds monovalent Cu in oxides too weakly against divalent Cu and the metal, by about 0.1 eV for each Cu atom in our test against measurement. So it makes Cu₂O unstable against CuO and Cu, though the real one is stable.", "Without a U, r²SCAN can turn an insulating oxide or halide with moments into a metal.", "r²SCAN can give a metal moments that are too large, or that the real one lacks, and can choose the wrong order."], "caution": "The crystal's structure or ground state is in some doubt; see the notes after the results.", "values": {"conductivity_W_per_m_K": null}, "structure": {"cell": {"a": 5.647, "c": 13.242}, "sites": [["La", "6c", 0, 0, 0.2494], ["Cu", "3a", 0, 0, 0], ["Pd", "3b", 0, 0, 0.5], ["O", "18f", 0.0019, 0.4266, 0.7497]], "relaxed_in": "r²SCAN", "starting_structure": "a calculated one from the Alexandria database"}, "ground_state": {"method": "r²SCAN", "program": "our DFT code", "energy_above_hull_meV_per_atom": 7, "magnetic_order": "ferromagnetic"}, "notes_on_the_results": {"notes": ["No conductivity was calculated, since the Boltzmann equation needs every phonon to be real.", "There are imaginary modes at 1 of the 4 wavevectors that were calculated. The lowest calculated mode is 23i cm⁻¹ at q = (1/2, 0, 1/2). It has 35% of its kinetic energy on O, 33% on Pd and 33% on La. O moves furthest. So in r²SCAN the crystal would distort at 0 K, but that functional can invent such a mode in a magnetic metal. In our test it gave a stable ferromagnet (hcp Co) a mode of about 250i cm⁻¹ in two codes, where PBEsol has a real one at 266 cm⁻¹.", "The remaining notes are on the crystal's structure and ground state.", "The crystal lies 7 meV per atom above another structure of this formula, one from Alexandria in space group P2_1/c.", "The Cu ions lie on a symmetry axis and, by a rough count from the net moment, may have their d level partly filled. Uniform strains that split it led to no clearly lower state, but no run started from a Jahn–Teller distortion that alternates from ion to ion. So r²SCAN could have missed a gap that needs such a distortion, or an order of the orbitals or charges."]}, "run_times": {"this_property": ["Our DFT code, r²SCAN single point, 67 runs (spin-polarised): from 8 s (10 atoms, 8×8×8 k-mesh) to 5.2 min (20 atoms, 648 k-points) on 16 vCPUs, summing to 2.1 h.", "phonopy, phonon spectrum and thermal properties from given force constants (10 atoms): 2 s on 4 vCPUs (AMD EPYC).", "phonopy, phonon density of states from given force constants (10 atoms): 2 s on 4 vCPUs (AMD EPYC).", "Together these used 34 vCPU-hours."]}}